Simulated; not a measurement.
{"formula": "EuFe2B6", "space_group": "Immm", "property": "orbital make-up of the electronic states", "method": {"name": "r²SCAN, with Löwdin's projections of the states", "program": "our DFT code", "known_error": "In our tests on 61 crystals, our DFT code and VASP agreed within 0.05 eV on a centre and 1 point on a share nine times in ten, but another choice of orbitals often changes a share by 10 to 60% of itself, and typically moves a centre by 0.1 eV, or by 0.3 for an early metal's d and 0.7 for a metal's p."}, "notes": ["Our DFT code projects the states on free atoms' orbitals, made orthogonal by Löwdin's method, and our own script averages over energy, so counts and shares are approximate.", "A shell's centre is the mean energy of the middle 80% of its filled states, over all its element's atoms, and its marks are the means around their 10% and 90% points. Its count includes its share of the bonds, so a formally empty shell has one too.", "Energies are from the Fermi level, and states are counted down to −12 eV, or −17 for Eu 5d and B 2p. A shell may have gaps between its marks, so its centre is a mean and needn't be a level. Weight in a distant band can pull a mark far out, and the centre too.", "Densities of states are of both spins, and are converged to about 5%, except beside narrow peaks and in dips. Those at the Fermi level are averaged over about 0.1 eV, so beside a steep edge they take in its tail.", "The rest of the states lies in shells that aren't named, such as most elements' outer s, or in no orbital, as between the atoms. Most metals' empty p shells aren't projected on, so their neighbours' counts and shares take in part of that weight.", "The d shell of Eu is wide enough to take in part of the neighbours' states, so its weight in the filled states and at the Fermi level can be too high.", "These states are calculated without spin–orbit coupling, which would split Eu 4f.", "The remaining notes are on the crystal's structure and ground state.", "r²SCAN puts Eu's filled 4f levels too high, which narrows the gap of a compound of divalent Eu or closes it, and its volume can be 5% too small. It also binds trivalent Eu too weakly, by about 0.6 eV for each Eu atom beyond its usual error, in our test against measurement. r²SCAN puts the magnetic metals Cr, Fe and Co too low in energy beside many of their compounds, so one that has been made can seem unstable, most of all where that element is among its competing phases.", "A non-collinear magnetic order, of which none was calculated, may be lower.", "r²SCAN can give a metal moments that are too large, or that the real one lacks, and can choose the wrong order."], "structure": {"cell": {"a": 3.084, "b": 6.388, "c": 8.286}, "sites": [["Eu", "2a", 0, 0, 0], ["Fe", "4j", 0.5, 0, 0.3447], ["B", "4h", 0, 0.1398, 0.5], ["B", "8l", 0, 0.2357, 0.3042]], "relaxed_in": "r²SCAN", "starting_structure": "a calculated one, made by putting other elements into a structure from the Materials Project or the Crystallography Open Database and relaxing it with the learned potential PET-OMat"}, "values": {"filled_shells": {"Eu 5d": {"electrons_per_atom": 1.9, "centre_eV": -4.69, "lower_mark_eV": -11.3, "upper_mark_eV": -0.9}, "Eu 4f": {"electrons_per_atom": 6.7, "centre_eV": -0.49, "lower_mark_eV": -0.9, "upper_mark_eV": -0.3}, "Fe 3d": {"electrons_per_atom": 6.7, "centre_eV": -2.97, "lower_mark_eV": -6.0, "upper_mark_eV": -0.7}, "B 2p": {"electrons_per_atom": 2.5, "centre_eV": -5.12, "lower_mark_eV": -10.0, "upper_mark_eV": -1.7}}, "states_at_the_fermi_level_per_eV_per_atom": 0.25, "mean_states_per_eV_per_atom_in_ranges_from_the_fermi_level": {"−1.5 to 0 eV": 0.81, "−0.3 to 0 eV": 0.72, "0 to 0.3 eV": 0.25, "0 to 1.5 eV": 0.4}, "shares_at_the_fermi_level_percent": {"Fe 3d": 43, "Eu 4f": 27, "B 2p": 23, "Eu 5d": 3, "the rest": 3}, "states_at_the_fermi_level_per_eV_per_atom_of_its_element": {"Eu 5d": 0.079, "Eu 4f": 0.62, "Fe 3d": 0.49, "B 2p": 0.087}}, "ground_state": {"method": "r²SCAN", "program": "our DFT code", "energy_above_hull_meV_per_atom": 56, "magnetic_order": "antiferromagnetic"}, "notes_on_the_results": {"notes": ["Within 1.5 eV of the Fermi level the density of states, per eV and atom and averaged over about 0.1 eV, is highest (1.77) at −0.40 eV. It stays above half of that from −0.72 to −0.18 eV. Within 1.5 eV of the Fermi level it is lowest (0.23) at +0.05 eV."]}, "run_times": {"this_property": ["Our DFT code, r²SCAN single point with density of states (18 atoms, 360 k-points, 1,848-point k-mesh for the density of states, spin-polarised): 83 s on 16 vCPUs (Intel Xeon)."]}}